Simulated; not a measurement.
{"formula": "AgZn3F8", "space_group": "Cm", "property": "orbital make-up of the electronic states", "method": {"name": "r²SCAN, with Löwdin's projections of the states", "program": "our DFT code", "known_error": "In our tests on 61 crystals, our DFT code and VASP agreed within 0.05 eV on a centre and 1 point on a share nine times in ten, but another choice of orbitals often changes a share by 10 to 60% of itself, and typically moves a centre by 0.1 eV, or by 0.3 for an early metal's d and 0.7 for a metal's p."}, "notes": ["Our DFT code projects the states on free atoms' orbitals, made orthogonal by Löwdin's method, and our own script averages over energy, so counts and shares are approximate.", "A shell's centre is the mean energy of the middle 80% of its filled states, over all its element's atoms, and its marks are the means around their 10% and 90% points. Its count includes its share of the bonds, so a formally empty shell has one too.", "What a shell has below the lowest energy that is counted, as in the 2s bands of N, O and F, is left out, so its count can be short.", "In our tests against measurement (in arXiv:1505.05245 and arXiv:2007.11150), r²SCAN put the d states of Zn and Cd 1.6 to 3.2 eV too high.", "Energies are from the valence-band top, and states are counted down to −12 eV, or −17 for Zn 3d. A shell may have gaps between its marks, so its centre is a mean and needn't be a level. Weight in a distant band can pull a mark far out, and the centre too.", "The shares of the highest filled and the lowest empty state are means over any states that are degenerate with them. Those within 0.3 eV can differ, since a flatter band nearby can outweigh that state.", "The rest of the states lies in shells that aren't named, such as most elements' outer s, or in no orbital, as between the atoms. Most metals' empty p shells aren't projected on, so their neighbours' counts and shares take in part of that weight.", "The remaining notes are on the crystal's structure and ground state.", "r²SCAN can choose the wrong magnetic order, or give one to a crystal that really has none."], "caution": "The crystal's structure or ground state is in some doubt; see the notes after the results.", "structure": {"cell": {"a": 12.468, "b": 3.994, "c": 6.457, "beta": 96.57}, "sites": [["Ag", "2a", 0, 0, 0], ["Zn", "2a", 0.1408, 0, 0.4745], ["Zn", "2a", 0.308, 0, 0.8685], ["Zn", "2a", 0.4462, 0, 0.4643], ["F", "2a", 0.1461, 0, 0.1707], ["F", "2a", 0.1538, 0, 0.783], ["F", "2a", 0.299, 0, 0.5367], ["F", "2a", 0.4052, 0, 0.1474], ["F", "2a", 0.4733, 0, 0.7868], ["F", "2a", 0.6087, 0, 0.4561], ["F", "2a", 0.8359, 0, 0.8728], ["F", "2a", 0.9716, 0, 0.4378]], "relaxed_in": "r²SCAN", "starting_structure": "a calculated one from the Alexandria database"}, "values": {"filled_shells": {"Ag 4d": {"electrons_per_atom": 9.3, "centre_eV": -2.16, "lower_mark_eV": -4.5, "upper_mark_eV": -0.7}, "Zn 3d": {"electrons_per_atom": 9.9, "centre_eV": -3.21, "lower_mark_eV": -4.9, "upper_mark_eV": -1.2}, "F 2p": {"electrons_per_atom": 5.7, "centre_eV": -2.91, "lower_mark_eV": -5.2, "upper_mark_eV": -0.8}}, "shares_within_0.3_eV_of_the_valence_band_top_percent": {"F 2p": 58, "Zn 3d": 33, "Ag 4d": 8, "the rest": 1}, "shares_within_0.3_eV_of_the_conduction_band_bottom_percent": {"Ag 4d": 56, "F 2p": 37, "Zn 3d": 2, "the rest": 4}, "shares_of_the_highest_filled_state_percent": {"F 2p": 61, "Zn 3d": 33, "Ag 4d": 5, "the rest": 1}, "shares_of_the_lowest_empty_state_percent": {"Ag 4d": 56, "F 2p": 35, "Zn 3d": 2, "the rest": 6}, "other_spins_edge_below_the_valence_band_top_eV": 0.02, "other_spins_edge_above_the_conduction_band_bottom_eV": 3.4, "top_and_bottom_have_opposite_spins": true}, "ground_state": {"method": "r²SCAN", "program": "our DFT code", "energy_above_hull_meV_per_atom": 94, "magnetic_order": "ferromagnetic", "kind_of_order_is_decided_in_this_method": false}, "notes_on_the_results": {"notes": ["The remaining notes are on the crystal's structure and ground state.", "The magnetic order is undecided, since the lowest states are too close to rank with confidence.", "The gap depends on the order: in r²SCAN and on the same k-points, another state, with opposed spins and no net moment, has a gap that is 0.05 eV wider.", "Without a U, the gap in r²SCAN of a compound with moments on an open d shell can be several times too narrow."]}, "run_times": {"this_property": ["Our DFT code, r²SCAN single point with density of states (12 atoms, 320 k-points, 2,025-point k-mesh for the density of states, spin-polarised): 1.8 min on 16 vCPUs (AMD EPYC)."]}}